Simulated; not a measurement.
{"title": "Selective deposition: a molecule's loss from a full layer of Si(nBu)(OH)₃ [butyltrihydroxysilane] on bare W(110), by H₂ [hydrogen]", "notation": "A star marks what is bound to the surface. Where an atom or a bond is called the face's, it may be the layer's.", "scope": "Only a few sorts of loss were searched, and “the by-product” is whatever leaves the layer. The co-reactant has to react within the layer. Any that splits elsewhere on the metal and diffuses in is left out. No other isomer of what leaves was searched.", "series": [{"series": "Selective deposition: a molecule's loss from a layer of Si(nBu)(OH)₃ [butyltrihydroxysilane] on each surface, by H₂ [hydrogen]", "what_changes": "the surface"}, {"series": "Selective deposition: a molecule's loss from a layer of each inhibitor on bare W(110), by H₂ [hydrogen]", "what_changes": "the inhibitor"}, {"series": "Selective deposition: a molecule's loss from a layer of Si(nBu)(OH)₃ [butyltrihydroxysilane] on bare W(110), by each co-reactant", "what_changes": "the co-reactant"}], "method": {"slab": "The slab was cut from the bulk crystal, with 4 atomic layers. The lowest 2 are held at the bulk's places. Its pattern was then repeated in a wider cell. It carries a layer of SiC₄H₁₁O₃ from Si(nBu)(OH)₃, held by O–W bonds (Si(nBu)(OH)₃ → SiC₄H₁₁O₃* + ½ H₂), with 8 in the cell, or 5.4 per nm². Learned potentials proposed that packing, and it's full by our own criterion. For each sort of loss up to three molecules were tried, from the half that the potential finds better held (or the nearest pairs, for a disulfide), and the easiest is given. A weaker one may go sooner, and the last ones later. For this record DFT relaxed all but the 42 held atoms of the slab's 236 (W₈₄Si₈C₃₂H₈₈O₂₄), in a periodic cell of 12.94 by 12.94 Å at 118° (1.48 nm²) that is 32.5 Å high.", "dft": "Plane-wave PAW DFT, with a cutoff of 540 eV (around which the plane waves fade out), a 2×2 mesh of k-points shifted from Γ by 0.5 and 0.5 of a step, Gaussian smearing of 0.2 eV and a dipole correction. Each gas is one molecule in a box, at the same cutoff. Structures were converged on r²SCAN+rVV10's own forces, to 0.03 eV/Å unless a doubt says otherwise, by our optimiser, in which a learned potential only chooses the next point. Each energy is then a single point with a search for lower electronic states, magnetic ones included. The values in optB88-vdW, rev-vdW-DF2 and RPBE are such single points on r²SCAN+rVV10's structures, and not those methods' own minima or saddles. RPBE has no dispersion term, so can put a state that dispersion binds, as it does a large adsorbed molecule, far too high.", "search_for_poses": "The bound state is the lowest unreacted one that the searches for reactions met, so only places near the reacting sites were tried.", "search_for_reactions": "The sorts of reaction were chosen by rule, from the molecule's groups and the face's sites. Each was searched with the potential PET-MAD (PET-MAD-S 1.6, learned from r²SCAN without spin), with D3(BJ) added, from many docked starts at a few sites of each kind, by climbing from half-made bonds and by driving them. DFT followed the likeliest paths of the likeliest sorts, going by their tops and by how firmly their products are held. A product is its own path's, and a lower one may lie at another site. A saddle has a negative curvature in DFT, and was followed down on both sides. No barrier was searched for between the gas, the bound state and a path's own start. A lower path, or another reaction altogether, may exist.", "warnings": "The optimiser's points go through the program's interface for dynamics, which can warn of a trajectory's energy whenever the search jumps to an unrelated structure. A real change of electronic state at a given structure shows against its single point, and is then listed as a doubt.", "states": "All of these are r²SCAN+rVV10's, unless a key names another method. An atom's number is its place in the cell, and a bonded neighbour is any atom within about 1.3 times the sum of the covalent radii, which at a saddle can be a mere contact. Energies count from the surface before the step, with any arriving gas far away. An imaginary wavenumber is from DFT's curvature along a direction that the optimiser's model gave, so its size is a lower limit. Where a molecule has no bound empty level, its LUMO is a state of its box. The dipole is the whole cell's, and is positive where its positive end is on top. Lists of vibrations hold the other atoms still, and so can give a smaller imaginary one. Positions are those of the molecule and the atoms that hold it, with the vacuum along +z."}, "known_errors": ["This method's transition states missed our check against measurements: r²SCAN+rVV10 put 18 of 19, mostly of small molecules on silicon and metals, lower against the gas than experiments do, and was off by 0.38 eV on average (76% of their mean size, or 3.7 decades in a rate at 250 °C), and rev-vdW-DF2 by 0.30 eV (59%). A second check judged r²SCAN+rVV10's mean errors by pass marks that we fixed beforehand. Its measurements are mostly of small molecules, and its desorptions mostly of weakly bound ones, near 200 K. The 55 free-energy barriers to desorption from metals were 22% off, mostly too high, which passes, but is no better than guessing one value for all (rev-vdW-DF2 was 30% off, mostly too low, and misses). Without Au and Ag r²SCAN+rVV10's error is 32%, which would miss. The 31 on bare oxides and graphite were 18% off, which passes (rev-vdW-DF2 was 29% off, and misses). The 20 prefactors of desorption were 1.5 decades off, mostly too high, which only just passes, but is no better than guessing one value for all. The 16 free-energy barriers to a first reaction on metals were 26% off, mostly too low, which misses (rev-vdW-DF2 was 26% off, mostly too low, and misses). The 14 free-energy barriers to a layer's decomposition on metals were 51% off, mostly too high, which misses, and is no better than guessing one value for all (rev-vdW-DF2 was 50% off, and misses). The worst was four times too high, in a perfect layer that left its fragments no free site, and 3 more layers gave no value. The 10 chances that a precursor reacts at a collision were 4.2 decades off, too high in 8, which misses, and is no better than guessing one value for all (rev-vdW-DF2 was 4.0 decades off, too high in 8, and misses). About half of those references are our estimates from the dose that saturates a face, whereas the calculation is for its best site. The 12 chances that H₂ or CH₄ reacts at a collision with a metal were 1.6 decades off, too high in 12, which passes (rev-vdW-DF2 was 1.0 decades off, too high in 10, and passes). The 43 full layers' densities were 27% off, which misses. On metals the outcome was right for 42 of 43 molecules that react on heating, and 18 of 27 that leave whole, which misses. Another 5 of its slowest cases hadn't ended. No rate was checked for a precursor of Mo, Ru or Hf, on a native oxide, or for any precursor on a layer.", "Outside the rates, energies are electronic ones, extrapolated to no smearing, with no zero-point, thermal or entropy terms and no spin–orbit coupling. They hold for this slab and coverage, and the slab's size wasn't varied for this case.", "The layer is one small, perfect patch, and its neighbours' rearranging adds noise to every energy. A molecule beside a gap, a step or an earlier loss may go much sooner. One that has made further bonds to the face or to its neighbours, which this layer leaves out, may go much later.", "These are calculated steps on ideal slabs, and no forecast of whether or where a film grows, even where the methods agree. A rule that we built on such steps called 22 of 50 published cases of selective deposition rightly (44%), where always saying “no selectivity” gets 25."], "doubts": ["Some of these results are doubtful; see the notes after them."], "reactions": [{"sort": "the group's replacement by the co-reactant", "equation": "C₄H₁₁O₃Si* + H₂ → Si(nBu)(OH)₃ + H*", "reacting_bonds": {"where_the_path's_search_began": "at a W atom bonded to one O and ten W, for the first molecule that was tried", "bonds_to_form": ["H238–O156"], "bonds_to_break": ["H237–H238"], "pairs_that_the_search_drew_together": ["H237–W64"], "bonds_free_to_break_or_stay": ["Si142–W65", "O156–W64", "O157–W65", "O159–W82"]}, "outcome": "One saddle was found on the path. The product has a lower form, which a learned potential found and DFT relaxed, and the way to it wasn't calculated.", "doubts": ["Some of these results are doubtful; see the notes after them."], "values": [{"quantity": "energy of the highest saddle, from the reactants apart", "eV": {"r²SCAN+rVV10": 1.41, "optB88-vdW": 1.58, "rev-vdW-DF2": 1.49, "RPBE": 1.53}, "agreement": "The slab's 3 methods with dispersion agree on the sign, and span 0.17 eV, or 12% of r²SCAN+rVV10's value. RPBE, without dispersion, has the same sign as r²SCAN+rVV10."}, {"quantity": "largest rise to a saddle on the path itself", "definition": "The energy of the saddle less that of the path's start.", "eV": {"r²SCAN+rVV10": 1.68, "optB88-vdW": 1.54, "rev-vdW-DF2": 1.53, "RPBE": 1.25}, "agreement": "The slab's 3 methods with dispersion span 0.15 eV, or 9% of r²SCAN+rVV10's value."}, {"quantity": "reaction energy with all the products on the surface, from the reactants apart", "eV": {"r²SCAN+rVV10": 1.05, "optB88-vdW": 1.15, "rev-vdW-DF2": 1.12, "RPBE": 1.12}, "agreement": "The slab's 3 methods with dispersion agree on the sign, and span 0.10 eV, or 10% of r²SCAN+rVV10's value. RPBE, without dispersion, has the same sign as r²SCAN+rVV10."}, {"quantity": "reaction energy with the by-product in the gas, from the reactants apart", "eV": {"r²SCAN+rVV10": 2.57, "optB88-vdW": 2.51, "rev-vdW-DF2": 2.17, "RPBE": -1.39}, "agreement": "The slab's 3 methods with dispersion agree on the sign, and span 0.40 eV, or 16% of r²SCAN+rVV10's value. RPBE, without dispersion, has the opposite sign to r²SCAN+rVV10."}, {"quantity": "the same, with the product in its settled form", "eV": {"r²SCAN+rVV10": 2.13, "optB88-vdW": 2.06, "rev-vdW-DF2": 1.72, "RPBE": -1.85}, "agreement": "The slab's 3 methods with dispersion agree on the sign, and span 0.41 eV, or 19% of r²SCAN+rVV10's value. RPBE, without dispersion, has the opposite sign to r²SCAN+rVV10."}, {"quantity": "desorption energy of the by-product, which includes the surface's relaxation afterwards, with no barrier searched for", "eV": {"r²SCAN+rVV10": 1.52, "optB88-vdW": 1.36, "rev-vdW-DF2": 1.06, "RPBE": -2.51}, "agreement": "The slab's 3 methods with dispersion agree on the sign, and span 0.46 eV, or 30% of r²SCAN+rVV10's value. RPBE, without dispersion, has the opposite sign to r²SCAN+rVV10."}], "states": [{"state": "the path's start", "is": "a minimum", "energy_eV": -0.27, "lengths_Å": {"H238–O156": 2.27, "H237–H238": 2.08, "H237–W64": 1.88, "Si142–W65": 3.21, "O156–W64": 2.23, "O157–W65": 2.22, "O159–W82": 2.22}, "bonded_neighbours_Å": {"W64": "H237 1.88, H238 1.92, O156 2.23, 10 W at 2.67 to 3.27", "W65": "H238 1.86, O157 2.22, 10 W at 2.65 to 3.27", "W82": "O159 2.22, 10 W at 2.70 to 3.21", "Si142": "O156 1.61, O159 1.66, O157 1.66, C146 1.88", "O156": "Si142 1.61, W64 2.23", "O157": "H122 1.02, Si142 1.66, W65 2.22", "O159": "H160 1.00, Si142 1.66, W82 2.22", "H237": "W68 1.85, W64 1.88, W69 1.90", "H238": "W69 1.85, W65 1.86, W64 1.92"}, "bader_charges_e": {"W64": 0.54, "W65": 0.36, "W82": 0.27, "Si142": 3.21, "O156": -1.52, "O157": -1.48, "O159": -1.49, "H237": -0.47, "H238": -0.45, "sum over the atoms from the gas": -0.92}, "work_function_eV": 2.58, "dipole_e_Å": 2.03, "other_bonds_since_the_reactants": "W64–H238, W65–H238, W68–H237, W69–H237 and W69–H238 formed"}, {"state": "the saddle", "is": "a saddle", "energy_eV": 1.41, "lengths_Å": {"H238–O156": 1.21, "H237–H238": 1.87, "H237–W64": 1.89, "Si142–W65": 3.25, "O156–W64": 2.79, "O157–W65": 2.23, "O159–W82": 2.3}, "angles_deg": {"H237–H238–O156": 108, "W64–O156–H238": 38}, "imaginary_wavenumber_per_cm": 1036, "bonded_neighbours_Å": {"W64": "H237 1.89, H238 1.98, 10 W at 2.62 to 3.24", "W65": "O157 2.23, 10 W at 2.69 to 3.17", "W82": "O159 2.30, 10 W at 2.70 to 3.22", "Si142": "O156 1.63, O157 1.64, O159 1.65, C146 1.87", "O156": "H238 1.21, Si142 1.63", "O157": "H122 1.03, Si142 1.64, W65 2.23", "O159": "H160 1.00, Si142 1.65, W82 2.30", "H237": "W69 1.88, W64 1.89, W68 1.91", "H238": "O156 1.21, W64 1.98"}, "bader_charges_e": {"W64": 0.15, "W65": 0.28, "W82": 0.24, "Si142": 3.21, "O156": -1.42, "O157": -1.49, "O159": -1.49, "H237": -0.47, "H238": 0.2}, "work_function_eV": 2.51, "dipole_e_Å": 2.09, "other_bonds_since_the_reactants": "W68–H237 and W69–H237 formed"}, {"state": "the path's end", "is": "a minimum", "energy_eV": 1.05, "lengths_Å": {"H238–O156": 0.98, "H237–H238": 2.26, "H237–W64": 1.87, "Si142–W65": 3.3, "O156–W64": 3.34, "O157–W65": 2.17, "O159–W82": 2.31}, "bonded_neighbours_Å": {"W64": "H237 1.87, 10 W at 2.60 to 3.21", "W65": "O157 2.17, 10 W at 2.69 to 3.16", "W82": "O159 2.31, 10 W at 2.70 to 3.23", "Si142": "O157 1.62, O159 1.64, O156 1.65, C146 1.87", "O156": "H238 0.98, Si142 1.65", "O157": "H122 1.10, Si142 1.62, W65 2.17", "O159": "H160 1.00, Si142 1.64, W82 2.31", "H237": "W64 1.87, W69 1.89, W68 2.02", "H238": "O156 0.98"}, "bader_charges_e": {"W64": 0.07, "W65": 0.27, "W82": 0.22, "Si142": 3.22, "O156": -1.45, "O157": -1.51, "O159": -1.5, "H237": -0.49, "H238": 0.58}, "work_function_eV": 2.49, "dipole_e_Å": 2.1, "other_bonds_since_the_reactants": "W68–H237 and W69–H237 formed"}, {"state": "the surface after the step", "is": "a minimum", "lengths_Å": {"H237–W64": 1.87}, "bonded_neighbours_Å": {"W64": "H237 1.87, 10 W at 2.63 to 3.26", "W65": "10 W at 2.65 to 3.16", "W82": "10 W at 2.62 to 3.19", "H237": "W64 1.87, W69 1.89, W68 2.02"}, "bader_charges_e": {"W64": 0.09, "W65": -0.05, "W82": -0.07, "H237": -0.49}, "work_function_eV": 2.8, "dipole_e_Å": 1.84, "other_bonds_since_the_reactants": "W68–H237 and W69–H237 formed"}, {"state": "the leaving gas", "is": "a molecule of SiC₄H₁₂O₃", "lengths_Å": {"H238–O156": 0.96}, "bonded_neighbours_Å": {"Si142": "O156 1.64, O159 1.64, O157 1.65, C146 1.85", "O156": "H238 0.96, Si142 1.64", "O157": "H122 0.96, Si142 1.65", "O159": "H160 0.96, Si142 1.64", "H238": "O156 0.96"}, "bader_charges_e": {"Si142": 3.23, "O156": -1.43, "O157": -1.44, "O159": -1.43, "H238": 0.59}, "homo_lumo_gap_eV": {"r²SCAN+rVV10": 6.66}}, {"state": "the settled product", "bonded_neighbours_Å": {"W64": "H237 2.12, 10 W at 2.62 to 3.20", "W65": "H237 1.91, 10 W at 2.66 to 3.17", "W82": "H237 2.07, 10 W at 2.64 to 3.18", "H237": "W65 1.91, W82 2.07, W64 2.12"}, "bader_charges_e": {"W64": 0.12, "W65": 0.14, "W82": 0.06, "H237": -0.51}, "work_function_eV": 2.8, "dipole_e_Å": 1.84}], "vibrations_at_its_top": {"method": "r²SCAN+rVV10, harmonic, with imaginary wavenumbers written as negative", "moving_atoms": "C4H15O5Si", "zero_point_energy_less_the_reactants_eV": 0.11, "wavenumbers_per_cm": [3464, 3093, 3088, 3076, 3045, 3032, 3030, 3022, 3010, 3010, 2988, 2976, 2432, 1496, 1488, 1482, 1471, 1433, 1406, 1395, 1394, 1372, 1326, 1317, 1300, 1267, 1255, 1243, 1227, 1219, 1161, 1133, 1099, 1087, 1067, 1040, 1030, 1006, 975, 937, 909, 902, 886, 872, 854, 817, 782, 755, 715, 682, 673, 649, 477, 459, 440, 417, 379, 377, 333, 299, 286, 280, 265, 246, 229, 213, 205, 187, 165, 151, 121, 89, 85, 64, -1049]}, "positions_Å": {"the saddle": "W64 2.30 3.81 12.55; W65 2.13 6.58 12.64; W68 5.05 2.11 12.62; W69 4.83 4.92 12.64; W82 -0.34 5.44 12.69; H122 3.15 7.13 15.00; Si142 1.52 5.56 15.67; C143 -0.27 6.22 20.90; C144 0.90 6.25 19.93; C145 0.45 6.05 18.48; C146 1.62 5.85 17.52; H147 0.04 6.45 21.92; H148 -1.04 6.95 20.62; H149 -0.75 5.24 20.91; H150 1.62 5.48 20.20; H151 1.43 7.20 20.01; H152 -0.23 5.20 18.43; H153 -0.15 6.91 18.20; H154 2.30 6.71 17.60; H155 2.21 5.00 17.88; O156 2.50 4.31 15.29; O157 2.17 6.83 14.86; O159 0.04 5.38 14.95; H160 -0.70 5.68 15.56; H237 3.95 3.45 13.41; H238 2.85 4.73 14.22", "the surface after the step": "W64 2.27 3.86 12.57; W65 2.12 6.54 12.59; W68 5.03 2.13 12.62; W69 4.83 4.92 12.64; W82 -0.34 5.45 12.56; H237 3.87 3.54 13.49"}, "notes_on_the_results": {"doubts": ["At the path's start H237–H238 parted already. No saddle was located for that, and one may lie higher."]}}], "notes_on_the_results": {"doubts": ["The layer is crowded, in that its weakest molecule gains 0.4 eV less than a lone one in r²SCAN+rVV10. Any one molecule's loss can relieve that, so a fast loss may only thin the layer.", "No bound state of the whole molecule was found."]}, "run_times": ["r²SCAN+rVV10 relaxation, with the learned potential PET-MAD choosing the steps, 6 runs (218 to 238 atoms): 237 to 1,933 s each on 16 vCPUs (AMD EPYC, Intel Xeon).", "r²SCAN+rVV10 single point, with a search for lower electronic states, 9 runs (218 to 238 atoms): 1,778 to 5,018 s each on 16 vCPUs (AMD EPYC, Intel Xeon).", "r²SCAN+rVV10 relaxation of a molecule in the DFT code, with the learned potential PET-MAD choosing the steps, 2 runs (2 to 20 atoms): 13 to 36 s each on 8 vCPUs (AMD EPYC).", "r²SCAN+rVV10 single point of a molecule in the DFT code, with a search for lower electronic states, 2 runs (2 to 20 atoms): 18 to 39 s each on 8 vCPUs (AMD EPYC).", "search for the step's paths with the learned potential PET-MAD and D3(BJ) (238 atoms): 13,459 s on 32 vCPUs (AMD EPYC).", "r²SCAN+rVV10 search for saddles and their ends in the DFT code, with the learned potential PET-MAD choosing the steps, 3 runs (238 atoms): 3,738 to 24,133 s each on 16 vCPUs (AMD EPYC, Intel Xeon).", "anneals by molecular dynamics, and relaxations with a learned potential, and not DFT (218 atoms): 24 s on one shared H100.", "rev-vdW-DF2 single point, with a search for lower electronic states, 2 runs (218 to 236 atoms): 1,069 to 1,188 s each on 16 vCPUs (AMD EPYC, Intel Xeon).", "optB88-vdW single point, with a search for lower electronic states, 2 runs (218 to 236 atoms): 838 to 1,073 s each on 16 vCPUs (AMD EPYC, Intel Xeon).", "RPBE single point, with a search for lower electronic states, 2 runs (218 to 236 atoms): 597 to 746 s each on 16 vCPUs (AMD EPYC, Intel Xeon).", "rev-vdW-DF2 single point of a molecule in the DFT code, with a search for lower electronic states, 2 runs (2 to 20 atoms): 10 to 41 s each on 8 vCPUs (AMD EPYC, Intel Xeon).", "optB88-vdW single point of a molecule in the DFT code, with a search for lower electronic states, 2 runs (2 to 20 atoms): 10 to 42 s each on 8 vCPUs (AMD EPYC, Intel Xeon).", "RPBE single point of a molecule in the DFT code, with a search for lower electronic states, 2 runs (2 to 20 atoms): 6 to 25 s each on 8 vCPUs (AMD EPYC, Intel Xeon).", "rev-vdW-DF2 single points on 4 structures in the DFT code, with a search for lower electronic states (238 atoms): 10,530 s on 16 vCPUs (Intel Xeon).", "optB88-vdW single points on 4 structures in the DFT code, with a search for lower electronic states (238 atoms): 6,253 s on 16 vCPUs (Intel Xeon).", "RPBE single points on 4 structures in the DFT code, with a search for lower electronic states (238 atoms): 5,108 s on 16 vCPUs (Intel Xeon).", "r²SCAN+rVV10 force constants by finite differences in the DFT code, 11 runs (218 to 238 atoms): 1,231 to 14,252 s each on 16 vCPUs (AMD EPYC, Intel Xeon).", "r²SCAN+rVV10 force constants by finite differences in the DFT code, 2 runs (2 to 20 atoms): 25 to 1,047 s each on 8 vCPUs (AMD EPYC, Intel Xeon)."]}